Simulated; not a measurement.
{"formula": "Hf3Ga4", "space_group": "Cmcm", "property": "plasma frequency and Fermi velocity", "method": {"name": "r²SCAN", "program": "The DFT code and BoltzTraP2 26.3.1", "known_error": "In our tests on 28 metals, its plasma frequencies missed the measured ones by 13% in the median and were mostly too high, most of all in the magnets Fe and FeSn, at 1.7 and 2.6 times the measured."}, "notes": ["BoltzTraP2 interpolated the bands from 380 irreducible k-points. The sums over the Fermi surface are at 300 K, without spin–orbit coupling. The plasma frequency is Drude's, unscreened. All electrons are taken to have one mean free path λ, which isn't calculated. Correlations that make electrons heavier are left out."], "structure": {"cell": {"a": 3.838, "b": 9.97, "c": 13.064}, "sites": [["Hf", "4c", 0, 0.0148, 0.25], ["Hf", "8f", 0, 0.3027, 0.1], ["Ga", "4a", 0, 0, 0], ["Ga", "4c", 0, 0.7455, 0.25], ["Ga", "8f", 0, 0.4077, 0.6042]], "relaxed_in": "r²SCAN", "starting_structure": "a calculated one from the Alexandria database"}, "values": {"plasma_frequency_eV": 3.53, "rms_fermi_velocity_1e5_m_per_s": 4.46, "resistivity_times_mean_free_path_1e-16_ohm_m2": 18.5, "lowest_plasma_frequency_eV": 3.46, "highest_plasma_frequency_eV": 3.6, "resistivity_times_mean_free_path_along_best_axis_1e-16_ohm_m2": 17.4, "resistivity_times_mean_free_path_along_worst_axis_1e-16_ohm_m2": 19.6}, "ground_state": {"method": "r²SCAN", "program": "dft", "energy_above_hull_meV_per_atom": 51, "magnetic_order": "none"}, "notes_on_the_results": {"notes": ["The plasma frequency is 3.60 eV along a, 3.53 along c and 3.46 along b, with a root mean square of 3.53. On their own k-mesh, these sums have 0.43 states per eV and atom at the Fermi level.", "The resistivity times λ is 17.4 × 10⁻¹⁶ Ω m² along a, 18.7 along b and 19.6 along c, with a harmonic mean of 18.5."]}, "run_times": {"this_property": ["r²SCAN single point with band energies, 5 runs (14 atoms, 160 k-points): from 15 s (bands at 60 k-points) to 57 s (bands at 380 k-points) on 16 vCPUs (Intel Xeon), summing to 3.2 min.", "BoltzTraP2, band interpolation and Boltzmann transport, 3 runs (14 atoms, 8 bands): from 4 s (60 irreducible k-points) to 5 s (380 irreducible k-points) on 4 vCPUs (AMD EPYC), summing to 14 s.", "Together these used 53 vCPU-minutes."]}}